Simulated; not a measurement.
{"formula": "Mg2IrZn", "space_group": "Pmmn", "property": "electric field gradients and quadrupole couplings", "method": {"name": "r²SCAN", "program": "dft", "known_error": "These runs use's own PAW data, which differ from the ground state's."}, "notes": ["The gradients are for atoms at rest. Vzz is the tensor's principal value of largest size. A coupling is the size of eQVzz/h, for the isotope's tabulated quadrupole moment Q (Stone, IAEA, INDC(NDS)-0833, 2021).", "Spin–orbit coupling is left out, which can move the gradients at and beside Ir. In our tests it moved some heavy elements' by next to nothing, and Bi's in Bi₂Se₃ by over half."], "caution": "Some of these results are doubtful; see the notes after them.", "values": {"sites": {"Mg": {"Vzz_1e21_V_per_m2": 0.82, "asymmetry": 0.44, "isotope": "25Mg", "quadrupole_coupling_size_MHz": 3.93, "highest_NQR_line_MHz": 1.14}, "Ir": {"Vzz_1e21_V_per_m2": 5.12, "asymmetry": 0.94, "Vzz_axis": "along b (towards a neighbouring Zn)", "isotope": "191Ir", "quadrupole_coupling_size_MHz": 101, "highest_NQR_line_MHz": 57.5}, "Zn": {"Vzz_1e21_V_per_m2": 4.68, "asymmetry": 0.22, "isotope": "67Zn", "quadrupole_coupling_size_MHz": 13.8, "highest_NQR_line_MHz": 4.1}}}, "structure": {"origin_choice": 2, "cell": {"a": 4.506, "b": 5.613, "c": 4.946}, "sites": [["Mg", "4e", 0.25, 0.0024, 0.1759], ["Ir", "2a", 0.25, 0.25, 0.6749], ["Zn", "2b", 0.25, 0.75, 0.6376]], "relaxed_in": "r²SCAN", "starting_structure": "a calculated one from the Alexandria database"}, "ground_state": {"method": "r²SCAN", "program": "dft", "energy_above_hull_meV_per_atom": 76, "magnetic_order": "none"}, "notes_on_the_results": {"notes": ["By Löwdin's projections in the DFT code, Ir's d orbitals hold 8.74 electrons, and dxy + dx²−y² − (dxz + dyz)/2 − dz² is +0.06, with z along the axis of Vzz. These counts move charge from anions to cations, so they compare only between sites with like neighbours, and to about 0.03 electron. A positive imbalance makes Vzz more positive, but uneven p orbitals, which aren't counted, often outweigh it.", "The gradient at Ir is less sure than the known error says.", "At Mg and Zn, a coarser mesh of k-points may change the gradient by up to a quarter, or by 0.04 × 10²¹ V/m² where it is small.", "Where the asymmetry is near 1, Vzz's sign and axis say little.", "The remaining notes are on the crystal's structure and ground state.", "The crystal lies 76 meV per atom above another structure of this formula, one built by analogy with a form of Mg₂RhZn, in space group Cmcm."]}, "run_times": {"this_property": ["r²SCAN single point with electric field gradients (8 atoms, 3,120 k-points): 96 s on 4 vCPUs (Intel Xeon).", "r²SCAN single point with electric field gradients on a coarser k-mesh as a check (8 atoms, 1,440 k-points): 63 s on 4 vCPUs (Intel Xeon).", "r²SCAN single point (8 atoms, 672 k-points): 38 s on 4 vCPUs (Intel Xeon).", "Together these used 13 vCPU-minutes."]}}